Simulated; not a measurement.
{"film": "amorphous TiO₂", "gas": "O₂", "method": "Plane-wave PAW DFT in VASP 6.6.1, at Γ, in fixed periodic cells with one neutral molecule or atom of the gas. The learned potential PET-MAD-S 1.6, with D3, proposed the sites and paths, and chose the optimiser's steps. It knows no spin, so it was shown N₂ in place of O₂. The search can therefore miss places where O₂ takes an electron from the film or reacts with it. Any structure here was then relaxed on r²SCAN+rVV10's own forces, with a cutoff of 400 eV and VASP's standard PAW datasets for most non-metals. Those settings also gave the vibrations, and leave multiple bonds such as N₂'s about 1% too long. Energies are single points at those structures, with more accurate datasets and a cutoff of 600 eV, in r²SCAN+rVV10, rev-vdW-DF2, PBE0-D3(BJ) and r²SCAN. The last lacks long-range dispersion, and any of them may prefer another site or path than the first's. O₂ is held in its triplet. Energies have no zero-point or thermal term, unless they say so.", "cells": "The film is modelled by 6 periodic cells, with no surface, which were chosen from 8 for a low energy and a wide gap. First the learned potential PET-MAD-S 1.6 quenched them from the melt at a median of about 50 K/ps, with springs to keep hot anions from pairing. r²SCAN, in an earlier build of our DFT code, then aged each by keeping whichever of over 100 local disturbances lowered it, and r²SCAN+rVV10 relaxed it to zero stress. This case tried 5 of them, with their atoms relaxed again in VASP.", "check_against_measurements": "This case has no verdict of its own. r²SCAN+rVV10's medians, with zero-point energy, were compared with measurements by marks that were set beforehand. Plain, melt-quenched amorphous SiO₂ passes, against silica glass. For He, Ne, H₂, O₂, Ar and N₂ the barriers to diffusion are off by 0.11 eV (14%) on average, and the permeabilities, at 200 to 1,000 °C, by a factor of 5. With Kr too, the permeabilities' activation energies are off by 0.16 eV (19%). Ar's barriers are too high, and O₂'s and N₂'s too low. SiO₂ of ordinary density that was built by bond switching is too open: its permeabilities are about 30 times too high, and their activation energies just miss their mark of 25%. A looser set of four barriers to diffusion, whose real films may differ from these cells, is off by 44%, and misses its mark of 35%. He's in amorphous ZrSiO₄ is within 1%, and water's is too low by under 10% in SiO₂ and by about a quarter in porous SiCOH, but H₂'s in hydrogenated carbon is six times too high. Against membranes that probably have pores or defects, with no mark, the activation energies of He and H₂ in SiC:H are six to eight times too high, and in the most methylated SiCOH, He's is about 20% too high and CO₂'s a third of the measured one. So a deposited film may pass a gas far more easily than these cells do.", "known_errors": "These are of the barrier to permeation in r²SCAN+rVV10, with percentages of the values' mean size. A case's cells scatter by 0.42 eV (37%) on average, as a standard deviation, so a median of five is itself rough. In cells of 22 films, nearly all of light elements, eight k-points or single points in a second code (our DFT code) each moved it by under 0.01 eV (under 1%) on average. Relaxing at the final settings moved it by 0.02 eV (1%), mostly through one cell that fell by a fifth. In the learned potential, eight copies of the cell with one molecule lowered it by 0.04 eV (3%) on average, and by up to 0.12 eV, in the 20 that converged. A harder search from another seed gave the same value, to 0.03 eV, in 24 of 28 cells, a lower one in two, a higher one in one, and no path in one. ", "film_alone": {"atoms_in_a_cell": {"O": 72, "Ti": 36}, "density_g_per_cm3": 3.84, "median_gap_at_Γ_eV": {"r²SCAN+rVV10": 3.0, "rev-vdW-DF2": 2.62, "PBE0-D3(BJ)": 4.96, "r²SCAN": 2.99}}, "definitions": "A cell's path is the lowest that was found on which the gas can go on without end, in any one direction, through the periodic film. A window is a narrow place between two voids, and a top is a maximum of the energy along a path. The barrier to permeation is the highest top's energy minus the free gas's, and is negative where the whole path lies below that. The barrier to diffusion is that top's energy minus the cell's lowest site's, for a gas that has come to equilibrium among the sites. The gas has to stay whole, with no new covalent bond, though it may bind to a metal's ion, and H₂O, NH₃, HF and H₂ to any cation. Nothing here includes pinholes, cracks, grain boundaries, pores wider than a cell or transport after a reaction, any of which can carry far more in a real film. The potential searched the windows, dropping any hop in which the gas reacts, and it alone shows that a path joins up. DFT converged those of its tops that could be the highest, and their rivals, and then relaxed to both sides of the highest. A ring is a loop of the film's bonds at that top. The gas is followed in straight lines from the top to the minima on both sides, and may cross the smallest ring well before or after the top, which counts only if that ring is still whole. A larger ring is also named if one was found around the gas at the top. A top's lowest vibration is taken for the one along the path, and is left out. The gas's vibrations are harmonic, with the film held. One whose force constant is negative or under 0.05 eV/Å² is listed as soft, and is raised to that wherever it's used. The film's strain energy is that of its atoms as they stand, with the gas taken away, minus the relaxed film's. Two of the film's atoms count as bonded up to 0.33 Å beyond their covalent radii's sum, but not a metal to a metal, Si or Ge, nor two cations that only share an edge. A bond is listed as broken or made only if their distance also changes by more than 0.5 Å.", "cells_with_a_value": 5, "doubts": ["Some of these results are doubtful; see the notes after them."], "median_barrier_to_permeation_eV": {"r²SCAN+rVV10": 3.16, "rev-vdW-DF2": 3.15, "PBE0-D3(BJ)": 3.91, "r²SCAN": 3.53}, "methods_with_dispersion_agree_on_that": {"on_the_sign": true, "spread_eV": 0.76, "as_a_percent_of_r²SCAN+rVV10's": 24}, "median_barrier_to_diffusion_eV": {"r²SCAN+rVV10": 2.47, "rev-vdW-DF2": 2.34, "PBE0-D3(BJ)": 2.82, "r²SCAN": 2.5}, "r²SCAN+rVV10's_medians_with_the_gas's_zero-point_energy_eV": {"permeation": 3.21, "diffusion": 2.48}, "rough_permeability": {"about": "By transition-state theory at each cell's highest top alone: (kT/h) × (q_top/q_gas) × exp(−E/kT) × L²/(3V) ÷ RT. E is the barrier to permeation with no zero-point energy, L the path's repeat and V the cell's volume. q_top is the partition function of the gas's vibrations there, less the lowest, and q_gas the free ideal gas's in a unit volume, both from the bottoms of their wells. Every method takes r²SCAN+rVV10's vibrations. For a dilute gas, the flux through a film is this times the difference in pressure, divided by the thickness. It leaves out other paths and tops, tunnelling, the film's own motion and any change in the film on heating. It's therefore uncertain by a power of ten at best, and by many where the barrier is high, the film is cold or the cells differ.", "median_log10_of_mol_per_m_s_Pa": {"25 °C": {"r²SCAN+rVV10": -69.8, "rev-vdW-DF2": -69.6, "PBE0-D3(BJ)": -82.5, "r²SCAN": -76.0}, "200 °C": {"r²SCAN+rVV10": -49.8, "rev-vdW-DF2": -49.6, "PBE0-D3(BJ)": -57.8, "r²SCAN": -53.7}, "400 °C": {"r²SCAN+rVV10": -39.6, "rev-vdW-DF2": -39.5, "PBE0-D3(BJ)": -45.2, "r²SCAN": -42.3}}, "r²SCAN+rVV10's_in_each_cell": {"25 °C": [-73.8, -59.1, -75.4, -68.3, -69.8], "200 °C": [-52.4, -43.1, -53.3, -48.8, -49.8], "400 °C": [-41.5, -34.9, -42.1, -38.9, -39.6]}}, "by_cell": {"cell 1": {"search": "The potential tried 70 windows and relaxed 120 hops among 70 sites, in 74,943 force calls. The path repeats after 10.7 Å. DFT was run at 3 of its 6 tops, and at 5 of rival paths. It found a dip beside the highest, and so searched on beyond that.", "highest_top": {"energy_above_the_free_gas_eV": {"r²SCAN+rVV10": 3.39, "rev-vdW-DF2": 3.32, "PBE0-D3(BJ)": 3.95, "r²SCAN": 3.74}, "r²SCAN+rVV10": {"it_is": "the highest of a few structures that were relaxed across the path, as no saddle converged near the proposed one", "zero-point_energy_above_the_free_gas's_eV": 0.04, "gas's_wavenumbers_per_cm": [260, 310, 320, 350, 1110], "gas's_bonds_Å": [1.31], "nearest_contacts_Å": "O···Ti 2.16, O···O 2.17, O···O 2.23, O···Ti 2.25, O···Ti 2.29, O···O 2.40", "gas's_Bader_charge": -0.49, "gas's_share_of_its_free_spin": 0.69, "from_its_centre_to_the_untouched_film's_nearest_atom_Å": 1.35, "film's_largest_move_Å": "O 1.24", "film's_strain_energy_eV": 2.48, "film's_bonds_changed": {"broken": {"Ti–O": 5}, "made": {"Ti–O": 4}}, "gas's_atoms_from_its_centre_Å": "O 0.10 0.61 0.22; O -0.10 -0.61 -0.22", "film's_atoms_within_4_Å_of_that_centre": "O -0.34 0.03 2.26; Ti 0.89 -1.42 1.64; Ti -0.95 0.08 -2.22; O -1.15 1.71 -1.28; Ti -1.66 1.35 1.21; O 2.39 -0.65 0.39; O 1.11 -0.06 -2.35; O -2.49 -0.45 -1.13; Ti 2.59 -0.34 -1.43; O -1.12 -2.77 -0.01; O -0.73 2.93 1.01; O -0.81 -1.90 -2.55; O 1.36 -3.04 0.65; O 1.26 3.13 -0.32; O -3.09 -0.26 1.47; O -0.22 -2.65 2.47; Ti -0.64 3.47 -0.99; O 2.15 -2.44 -1.75; O 0.93 2.10 2.99; O -3.26 1.88 0.34; O 3.17 1.48 -1.44; O -0.28 1.20 -3.61; O 2.23 -1.40 2.81; Ti 1.10 3.36 1.61; Ti -3.90 0.18 -0.29; O -1.97 1.88 2.92"}}, "barrier_to_diffusion_eV": {"r²SCAN+rVV10": 2.89, "rev-vdW-DF2": 2.59, "PBE0-D3(BJ)": 3.26, "r²SCAN": 2.89}}, "cell 2": {"search": "The potential tried 71 windows and relaxed 52 hops among 54 sites, in 36,469 force calls. The path repeats after 11.0 Å. DFT was run at 1 of its 4 tops, and at 2 of rival paths.", "highest_top": {"energy_above_the_free_gas_eV": {"r²SCAN+rVV10": 2.52, "rev-vdW-DF2": 2.56, "PBE0-D3(BJ)": 3.03, "r²SCAN": 2.87}, "r²SCAN+rVV10": {"it_is": "a converged saddle", "zero-point_energy_above_the_free_gas's_eV": 0.05, "gas's_wavenumbers_per_cm": [220, 250, 270, 360, 1380], "gas's_bonds_Å": [1.256], "nearest_contacts_Å": "O···O 2.26, O···O 2.27, O···O 2.32, O···Ti 2.33, O···O 2.45, O···O 2.52", "gas's_Bader_charge": -0.18, "gas's_share_of_its_free_spin": 0.89, "from_its_centre_to_the_untouched_film's_nearest_atom_Å": 1.63, "film's_largest_move_Å": "O 0.77", "film's_strain_energy_eV": 1.31, "film's_bonds_changed": {"broken": {"Ti–O": 2}, "made": {"Ti–O": 2}}, "gas's_atoms_from_its_centre_Å": "O 0.04 -0.61 -0.14; O -0.04 0.61 0.14", "film's_atoms_within_4_Å_of_that_centre": "O -2.16 -0.83 0.30; O 0.70 -0.46 2.22; Ti -1.11 -1.24 1.78; O 2.16 -0.63 -0.95; O 0.26 1.60 -1.93; Ti -2.27 -0.11 -1.29; Ti 1.99 1.20 -1.38; O 2.28 1.32 0.83; O -0.97 -0.48 -2.70; O -2.40 1.69 -0.91; Ti 2.78 -0.17 1.79; O -0.57 -2.90 1.64; O -1.85 2.53 1.82; O 2.80 -2.01 1.24; O 2.04 0.52 -3.18; Ti 0.23 0.70 -3.82; Ti 3.47 -1.80 -0.71; O -1.19 -0.93 3.67"}}, "barrier_to_diffusion_eV": {"r²SCAN+rVV10": 2.47, "rev-vdW-DF2": 2.34, "PBE0-D3(BJ)": 2.82, "r²SCAN": 2.5}, "the_step_across_that_top_in_r²SCAN+rVV10": {"gas's_move_Å": 5.2, "film's_largest_move_Å": 0.6, "smallest_ring_found_that_the_gas_passes_through": "Ti₅O₅", "top_above_the_minima_on_its_two_sides,_at_the_relaxations'_settings_eV": [1.26, 2.26]}}, "cell 3": {"search": "The potential tried 70 windows and relaxed 142 hops among 76 sites, in 82,945 force calls. The path repeats after 15.7 Å. DFT was run at 6 of its 13 tops, and at 10 of rival paths.", "highest_top": {"energy_above_the_free_gas_eV": {"r²SCAN+rVV10": 3.48, "rev-vdW-DF2": 3.48, "PBE0-D3(BJ)": 3.92, "r²SCAN": 3.83}, "r²SCAN+rVV10": {"it_is": "the highest of a few structures that were relaxed across the path, as no saddle converged near the proposed one", "zero-point_energy_above_the_free_gas's_eV": 0.06, "gas's_wavenumbers_per_cm": [220, 270, 360, 490, 1320], "gas's_bonds_Å": [1.26], "nearest_contacts_Å": "O···O 2.00, O···Ti 2.22, O···O 2.26, O···Ti 2.28, O···O 2.35, O···O 2.51", "gas's_Bader_charge": -0.37, "gas's_share_of_its_free_spin": 0.74, "from_its_centre_to_the_untouched_film's_nearest_atom_Å": 1.75, "film's_largest_move_Å": "O 1.23", "film's_strain_energy_eV": 2.4, "film's_bonds_changed": {"broken": {"Ti–O": 2}, "made": {"Ti–O": 2}}, "gas's_atoms_from_its_centre_Å": "O 0.13 -0.29 -0.54; O -0.13 0.29 0.54", "film's_atoms_within_4_Å_of_that_centre": "O 2.01 0.12 -1.09; O -1.99 0.42 -1.24; Ti -2.34 0.19 0.75; O -1.92 -1.57 0.15; Ti -1.46 -1.40 -1.74; O 1.23 -1.78 1.66; O 1.18 2.51 0.24; O -1.18 0.02 2.53; O -1.84 2.16 0.81; Ti 2.23 -1.74 -0.96; O 0.67 -2.76 -0.98; Ti -0.31 2.68 1.59; Ti 2.80 1.56 -0.25; Ti 0.23 -1.30 3.08; O -0.15 -1.49 -3.00; O 1.77 0.01 3.09; O -0.97 3.05 -1.63; Ti -1.82 1.75 -2.60; O 3.53 0.66 1.09; Ti 2.97 -1.04 2.06; O -0.57 1.01 -3.61"}}, "barrier_to_diffusion_eV": {"r²SCAN+rVV10": 2.61, "rev-vdW-DF2": 2.5, "PBE0-D3(BJ)": 2.66, "r²SCAN": 2.58}}, "cell 4": {"search": "The potential tried 71 windows and relaxed 133 hops among 69 sites, in 79,786 force calls. The path repeats after 10.8 Å. DFT was run at 4 of its 20 tops, and at 12 of rival paths.", "highest_top": {"energy_above_the_free_gas_eV": {"r²SCAN+rVV10": 3.07, "rev-vdW-DF2": 3.15, "PBE0-D3(BJ)": 3.53, "r²SCAN": 3.43}, "r²SCAN+rVV10": {"it_is": "a converged saddle", "zero-point_energy_above_the_free_gas's_eV": 0.05, "gas's_wavenumbers_per_cm": [180, 260, 270, 330, 1380], "gas's_bonds_Å": [1.245], "nearest_contacts_Å": "O···O 2.27, O···Ti 2.31, O···Ti 2.33, O···O 2.38, O···O 2.39, O···O 2.42", "gas's_Bader_charge": -0.26, "gas's_share_of_its_free_spin": 0.84, "from_its_centre_to_the_untouched_film's_nearest_atom_Å": 1.53, "film's_largest_move_Å": "O 0.93", "film's_strain_energy_eV": 1.76, "film's_bonds_changed": {"broken": {"Ti–O": 2}, "made": {"Ti–O": 3}}, "gas's_atoms_from_its_centre_Å": "O 0.05 0.61 -0.13; O -0.05 -0.61 0.13", "film's_atoms_within_4_Å_of_that_centre": "O 0.75 -0.98 -1.95; O 1.88 0.20 1.36; O -1.66 0.15 1.77; Ti -2.19 1.10 0.25; O -1.91 0.69 -1.47; Ti 0.42 -2.65 -0.83; Ti 0.66 0.06 2.80; Ti -0.16 0.51 -2.85; O -0.93 -2.89 0.44; O -0.15 -1.59 2.62; Ti 2.75 1.47 0.41; O 0.26 1.87 2.55; O 1.51 2.79 0.00; O -1.49 2.80 0.51; Ti -1.94 -1.78 1.98; O -0.25 2.40 -2.25; O 3.05 0.55 -1.33; O 2.37 -2.31 -0.81; Ti 2.65 -1.03 -2.17; Ti 0.53 3.73 -1.20; O -3.46 -1.82 0.76"}}, "barrier_to_diffusion_eV": {"r²SCAN+rVV10": 2.31, "rev-vdW-DF2": 2.21, "PBE0-D3(BJ)": 2.55, "r²SCAN": 2.33}, "the_step_across_that_top_in_r²SCAN+rVV10": {"gas's_move_Å": 2.1, "film's_largest_move_Å": 2.2, "smallest_ring_found_that_the_gas_passes_through": "Ti₅O₅", "larger_ring_found_around_the_gas_at_the_top": "Ti₆O₆", "top_above_the_minima_on_its_two_sides,_at_the_relaxations'_settings_eV": [1.08, 0.47]}}, "cell 5": {"search": "The potential tried 72 windows and relaxed 146 hops among 60 sites, in 75,046 force calls. The path repeats after 15.1 Å. DFT was run at 5 of its 13 tops, and at 4 of rival paths.", "highest_top": {"energy_above_the_free_gas_eV": {"r²SCAN+rVV10": 3.16, "rev-vdW-DF2": 3.11, "PBE0-D3(BJ)": 3.91, "r²SCAN": 3.53}, "r²SCAN+rVV10": {"it_is": "a converged saddle", "zero-point_energy_above_the_free_gas's_eV": 0.05, "gas's_wavenumbers_per_cm": [280, 280, 320, 350, 1290], "gas's_bonds_Å": [1.278], "nearest_contacts_Å": "O···Ti 2.26, O···O 2.28, O···O 2.35, O···Ti 2.37, O···O 2.37, O···O 2.40", "gas's_Bader_charge": -0.33, "gas's_share_of_its_free_spin": 0.81, "from_its_centre_to_the_untouched_film's_nearest_atom_Å": 1.95, "film's_largest_move_Å": "O 0.48", "film's_strain_energy_eV": 1.39, "film's_bonds_changed": {"made": {"Ti–O": 1}}, "gas's_atoms_from_its_centre_Å": "O 0.08 -0.63 -0.04; O -0.08 0.63 0.04", "film's_atoms_within_4_Å_of_that_centre": "Ti -1.88 -0.12 -1.09; O -0.24 -0.22 -2.26; O 0.39 -0.23 2.31; O 2.23 0.71 -0.51; Ti 2.01 -0.27 1.28; O -2.19 -1.06 0.63; O -1.89 1.63 -1.07; Ti -1.34 -1.18 2.26; O -1.06 2.06 1.75; O 2.15 -1.94 0.36; Ti 1.67 -0.02 -2.39; O 2.61 1.49 1.82; Ti -1.69 3.08 0.38; O -0.13 3.51 -0.81; Ti -0.34 1.50 3.30; O -0.39 -2.76 2.38; O -2.42 -1.07 -2.66; Ti 2.97 2.33 0.18; O 2.77 -1.49 -2.27; O -3.84 -0.09 -0.81; O -1.77 0.16 3.54"}}, "barrier_to_diffusion_eV": {"r²SCAN+rVV10": 2.35, "rev-vdW-DF2": 2.14, "PBE0-D3(BJ)": 2.89, "r²SCAN": 2.36}, "the_step_across_that_top_in_r²SCAN+rVV10": {"gas's_move_Å": 4.6, "film's_largest_move_Å": 0.6, "smallest_ring_found_that_the_gas_passes_through": "Ti₄O₄", "top_above_the_minima_on_its_two_sides,_at_the_relaxations'_settings_eV": [0.78, 2.27]}}}, "notes_on_the_results": {"doubts": ["The relaxations from the two sides of cell 1's highest top ended in about the same place, so DFT hasn't shown what it joins.", "At cell 1's highest top, the gas has taken 0.5 of an electron, so it's partly an ion, which semilocal functionals tend to favour.", "At cell 1's highest top, some of the gas's spin has passed to the film.", "In r²SCAN+rVV10 the gas stops in a dip beside cell 1's highest top, and the top beyond that dip wasn't found, so the value is only a lower bound for that path.", "The search in cell 1 stopped at its limit, so a lower path is more likely to have been missed there.", "The relaxations from the two sides of cell 3's highest top ended in about the same place, so DFT hasn't shown what it joins.", "At cell 3's highest top, the gas has taken 0.4 of an electron, so it's partly an ion, which semilocal functionals tend to favour.", "At cell 3's highest top, some of the gas's spin has passed to the film.", "The search in cell 3 stopped at its limit, so a lower path is more likely to have been missed there.", "The search in cell 4 stopped at its limit, so a lower path is more likely to have been missed there.", "At cell 5's highest top, the gas has taken 0.3 of an electron, so it's partly an ion, which semilocal functionals tend to favour.", "The search in cell 5 stopped at its limit, so a lower path is more likely to have been missed there."]}, "run_times": ["r²SCAN+rVV10 relaxation and vibrations of the free gas, in VASP (2 atoms): 442 s on 16 vCPUs (AMD EPYC).", "single points in r²SCAN+rVV10, then rev-vdW-DF2, then r²SCAN, then PBE0-D3(BJ), in VASP, 16 runs (2 to 110 atoms): 340 to 16,943 s each on 16 vCPUs (AMD EPYC, Intel Xeon).", "r²SCAN+rVV10 relaxation of the film alone, in VASP, 14 runs (108 atoms): 381 to 3,063 s each on 16 vCPUs (AMD EPYC, Intel Xeon).", "the search for sites and paths with the learned potential PET-MAD-S 1.6, 5 runs (110 atoms): 6,044 to 13,005 s each on 16 vCPUs (AMD EPYC).", "r²SCAN+rVV10 relaxation of the gas at a site, in VASP, 12 runs (110 atoms): 1,040 to 4,342 s each on 16 vCPUs (AMD EPYC, Intel Xeon).", "r²SCAN+rVV10 search for the saddle at a top, in VASP, 54 runs (110 atoms): 1,634 to 17,601 s each on 16 vCPUs (AMD EPYC, Intel Xeon).", "r²SCAN+rVV10 relaxations from both sides of the highest top, in VASP, 5 runs (110 atoms): 4,456 to 10,218 s each on 16 vCPUs (AMD EPYC, Intel Xeon).", "single points in r²SCAN+rVV10, in VASP, 10 runs (108 atoms): 549 to 827 s each on 16 vCPUs (AMD EPYC, Intel Xeon).", "r²SCAN+rVV10 vibrations of the gas in the held film, in VASP, 10 runs (110 atoms): 2,123 to 3,822 s each on 16 vCPUs (AMD EPYC, Intel Xeon)."]}